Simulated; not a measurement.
{"material": "amorphous Zr₀.₈Ho₀.₂O₁.₉ on 4H-SiC", "family": "amorphous insulators on GaN and silicon carbide", "design": {"channel": "4H-SiC", "host": "Zr", "guest": "Ho", "share": 0.2, "nitrogen": 0}, "what": "one cell of amorphous Zr₀.₈Ho₀.₂O₁.₉", "formula": "Ho6Zr24O57", "method": "Quenched from the melt with the learned potential PET-MAD, which also gave the vibrations, and relaxed with its cell in r²SCAN (our DFT code). The gap with vibrations is from one snapshot, so its difference from the gap at rest is noisy. A gap is at Γ. It passes over one filled level for every 20 anions, and up to as many empty ones that are spread over fewer than ten atoms. The optical permittivity is from r²SCAN in VASP.", "check_against_measurements": {"summary": "Barriers for holes were compared with 18 photoemission values from three groups, mostly of simple oxides on GaN. A change of insulator within one group's values was 0.63 eV off, against 1.03 eV for predicting no change, but among the metal oxides alone it was hardly better than predicting no change. Barriers for electrons failed the same check (1.6 eV off, no better than no change), and oxynitrides, the interface's own dipole and the other properties are unchecked.", "properties": {"barrier for holes": {"bar": "missed, with an error in a change of 0.63 eV, where 0.5 was allowed and predicting no change gives 1.03", "least_change_taken_as_resolved": "0.65 eV"}}, "failed": {"barrier for electrons": "an error in a change of 1.63 eV, against a bar of 0.50 and 1.60 for predicting no change"}}, "known_limit": "Against 12 measured cases on GaN and SiC, ten of this method's conduction edges were within about 0.8 eV, as often high as low. MgO's was about 3 eV too low, and that of an oxide of Al and Ti 1.5 eV too high. So a change in the barrier for electrons between insulators was no better than predicting none. Where our DFT code holds a lanthanide's 4f shell in the core, it uses pslibrary's PAW files with an added f projector. That projector was set by agreement with VASP, so a repeat in VASP isn't wholly independent.", "caveats": ["The learned potential treated Ho as Y. DFT has Ho with its 4f shell in the core, so the edges leave out any 4f levels.", "By our own rule, a cell is partly crystallised if its cations' strongest Bragg peak is over half a perfect crystal's. Glassy ones have 0.15 to 0.4 of it, and some lie between.", "The hybrid's gaps of these glasses can miss those of real films by about 2 eV either way. Silica's is 9.9 eV against a measured 8.9 (Afanas'ev and Stesmans, 2000), and MgO's barriers on GaN are 2.3 eV for holes and 0.1 for electrons, against a measured 1.2 and 2.8 (Supardan and colleagues, 2019)."], "quench_ps": 13.8, "partly_crystallised": true, "density_g_cm3": 6.007, "optical_permittivity_zz": 4.461, "gap_ev": {"r2scan": 4.322, "hse06": 5.425, "dielectric_dependent_pbe0": 5.944, "dielectric_dependent_pbe0_with_vibrations": 5.721}, "cations": {"Ho": {"anions_around": 7.167, "median_bond_angstrom": 2.291}, "Zr": {"anions_around": 6.667, "median_bond_angstrom": 2.128}}, "largest_force_left_ev_angstrom": 0.034, "structure_from_learned_potential": {"lattice_angstrom": [[10.439, 0.0, 0.0], [0.0, 10.439, 0.0], [0.0, 0.0, 10.439]], "sites_fractional": [["O", 0.8031, 0.7912, 0.5856], ["O", 0.8035, 0.1213, 0.3314], ["O", 0.7752, 0.6666, 0.0953], ["Zr", 0.6599, 0.9998, 0.2517], ["O", 0.7685, 0.8649, 0.3609], ["Zr", 0.509, 0.3179, 0.3077], ["O", 0.5344, 0.8899, 0.3617], ["O", 0.5695, 0.1811, 0.6316], ["O", 0.0216, 0.9237, 0.3416], ["Zr", 0.6314, 0.7736, 0.4919], ["O", 0.5223, 0.1349, 0.35], ["O", 0.781, 0.9298, 0.1014], ["O", 0.992, 0.1856, 0.0846], ["Zr", 0.3899, 0.755, 0.785], ["O", 0.5795, 0.1046, 0.1017], ["Zr", 0.9189, 0.2656, 0.2495], ["O", 0.3302, 0.8936, 0.6716], ["O", 0.2063, 0.7554, 0.2398], ["Zr", 0.7466, 0.2626, 0.5406], ["Zr", 0.0097, 0.5026, 0.4781], ["O", 0.5548, 0.3874, 0.8762], ["O", 0.6696, 0.3587, 0.394], ["O", 0.7707, 0.6281, 0.8376], ["O", 0.3011, 0.1594, 0.6314], ["O", 0.0424, 0.8444, 0.5944], ["Zr", 0.3846, 0.5598, 0.5097], ["O", 0.2924, 0.8729, 0.9256], ["Ho", 0.8927, 0.5195, 0.9995], ["O", 0.0248, 0.6458, 0.8687], ["O", 0.3468, 0.9432, 0.189], ["O", 0.1947, 0.5694, 0.4189], ["Zr", 0.1458, 0.2573, 0.9806], ["O", 0.5214, 0.6342, 0.9091], ["Zr", 0.9005, 0.9605, 0.4976], ["O", 0.5351, 0.8946, 0.8673], ["O", 0.0321, 0.0893, 0.5672], ["O", 0.0111, 0.4401, 0.2647], ["O", 0.9832, 0.5857, 0.647], ["Zr", 0.1328, 0.7702, 0.9787], ["O", 0.5387, 0.6699, 0.6465], ["O", 0.291, 0.3676, 0.8545], ["Zr", 0.9129, 0.7514, 0.7401], ["Zr", 0.4236, 0.9972, 0.0165], ["Zr", 0.6435, 0.0306, 0.7552], ["O", 0.9841, 0.6749, 0.3865], ["O", 0.7515, 0.1485, 0.8805], ["O", 0.7885, 0.3412, 0.0968], ["Ho", 0.9188, 0.0295, 0.953], ["Zr", 0.1515, 0.7882, 0.434], ["O", 0.2693, 0.1237, 0.0612], ["Zr", 0.6416, 0.2558, 0.999], ["Zr", 0.3973, 0.4861, 0.999], ["Ho", 0.4235, 0.0147, 0.5063], ["O", 0.2374, 0.9941, 0.4105], ["O", 0.3754, 0.5952, 0.1634], ["Zr", 0.4224, 0.2693, 0.7335], ["O", 0.3442, 0.7587, 0.4495], ["Ho", 0.1558, 0.2268, 0.4896], ["Zr", 0.173, 0.5497, 0.2175], ["O", 0.5333, 0.6285, 0.3899], ["Zr", 0.4122, 0.765, 0.2566], ["Ho", 0.1554, 0.9992, 0.7112], ["Zr", 0.1682, 0.0209, 0.2237], ["Zr", 0.1405, 0.5097, 0.7693], ["O", 0.5039, 0.3611, 0.1167], ["O", 0.141, 0.4043, 0.6018], ["O", 0.7456, 0.4047, 0.6642], ["Zr", 0.6741, 0.7789, 0.9766], ["O", 0.0536, 0.9124, 0.0923], ["Zr", 0.6234, 0.5244, 0.7495], ["O", 0.0337, 0.8774, 0.8427], ["O", 0.7827, 0.8861, 0.839], ["O", 0.2818, 0.6254, 0.6709], ["O", 0.9265, 0.3204, 0.4616], ["Ho", 0.909, 0.7867, 0.2155], ["O", 0.5428, 0.8402, 0.1132], ["O", 0.47, 0.4337, 0.6423], ["O", 0.7866, 0.0764, 0.6101], ["O", 0.4889, 0.1384, 0.8689], ["O", 0.0352, 0.4001, 0.8953], ["O", 0.0871, 0.132, 0.8529], ["O", 0.0402, 0.6386, 0.1052], ["O", 0.5796, 0.9181, 0.6066], ["O", 0.1011, 0.1906, 0.2943], ["O", 0.3624, 0.383, 0.4056], ["O", 0.2654, 0.6246, 0.9124], ["O", 0.2302, 0.4118, 0.0943]]}, "structure_after_r2scan": {"lattice_angstrom": [[10.435, -0.243, 0.023], [-0.243, 10.346, -0.067], [0.023, -0.067, 10.48]], "sites_fractional": [["O", 0.8015, 0.7889, 0.585], ["O", 0.8085, 0.1161, 0.3355], ["O", 0.776, 0.668, 0.0865], ["Zr", 0.6656, 0.9943, 0.2521], ["O", 0.769, 0.8578, 0.3581], ["Zr", 0.509, 0.3007, 0.2927], ["O", 0.538, 0.896, 0.3692], ["O", 0.5681, 0.1725, 0.6493], ["O", 0.0244, 0.9194, 0.3441], ["Zr", 0.6289, 0.7739, 0.4929], ["O", 0.5555, 0.1425, 0.3965], ["O", 0.7839, 0.9322, 0.1043], ["O", 0.9882, 0.1864, 0.0821], ["Zr", 0.3912, 0.755, 0.7852], ["O", 0.5755, 0.1302, 0.1353], ["Zr", 0.9194, 0.2659, 0.2471], ["O", 0.3224, 0.8968, 0.6863], ["O", 0.2062, 0.7664, 0.2437], ["Zr", 0.7187, 0.2443, 0.508], ["Zr", 0.0066, 0.4915, 0.476], ["O", 0.5683, 0.3886, 0.8688], ["O", 0.6695, 0.3652, 0.359], ["O", 0.7724, 0.6182, 0.8301], ["O", 0.3023, 0.1582, 0.6357], ["O", 0.0406, 0.8484, 0.5937], ["Zr", 0.3823, 0.5527, 0.5083], ["O", 0.3, 0.8681, 0.9406], ["Ho", 0.8898, 0.52, 0.9905], ["O", 0.0226, 0.6433, 0.8637], ["O", 0.3572, 0.9593, 0.2032], ["O", 0.1993, 0.5685, 0.4139], ["Zr", 0.1456, 0.2596, 0.9839], ["O", 0.5197, 0.6403, 0.9093], ["Zr", 0.9029, 0.9645, 0.4965], ["O", 0.5382, 0.9005, 0.8745], ["O", 0.0349, 0.0959, 0.564], ["O", 0.0177, 0.436, 0.2668], ["O", 0.9874, 0.5838, 0.6428], ["Zr", 0.1306, 0.771, 0.9755], ["O", 0.5351, 0.6613, 0.6413], ["O", 0.2941, 0.3661, 0.8597], ["Zr", 0.9134, 0.7482, 0.7361], ["Zr", 0.4237, 0.0027, 0.0239], ["Zr", 0.6494, 0.0301, 0.7587], ["O", 0.9877, 0.6668, 0.3813], ["O", 0.7516, 0.1417, 0.8936], ["O", 0.7945, 0.3461, 0.0928], ["Ho", 0.9207, 0.0254, 0.9557], ["Zr", 0.1491, 0.7863, 0.4377], ["O", 0.2654, 0.1219, 0.0637], ["Zr", 0.6417, 0.2617, 0.0007], ["Zr", 0.3976, 0.4933, 0.9997], ["Ho", 0.4233, 0.0074, 0.5199], ["O", 0.2408, 0.0103, 0.4165], ["O", 0.3704, 0.6093, 0.1573], ["Zr", 0.4235, 0.2661, 0.745], ["O", 0.3425, 0.7728, 0.4551], ["Ho", 0.1761, 0.225, 0.4811], ["Zr", 0.1711, 0.556, 0.2158], ["O", 0.5223, 0.6324, 0.3867], ["Zr", 0.4102, 0.7743, 0.2619], ["Ho", 0.1508, 0.0067, 0.7074], ["Zr", 0.1711, 0.0182, 0.2275], ["Zr", 0.1378, 0.5084, 0.765], ["O", 0.5033, 0.3724, 0.1084], ["O", 0.1388, 0.4001, 0.5942], ["O", 0.7277, 0.4043, 0.6251], ["Zr", 0.6708, 0.7782, 0.9764], ["O", 0.0515, 0.9095, 0.0932], ["Zr", 0.6276, 0.517, 0.732], ["O", 0.0357, 0.8777, 0.8421], ["O", 0.7847, 0.881, 0.8391], ["O", 0.2824, 0.6235, 0.6664], ["O", 0.9092, 0.318, 0.4527], ["Ho", 0.9088, 0.7822, 0.2164], ["O", 0.546, 0.8492, 0.1195], ["O", 0.458, 0.4241, 0.6398], ["O", 0.7809, 0.0745, 0.6016], ["O", 0.4884, 0.1436, 0.8893], ["O", 0.0369, 0.399, 0.8958], ["O", 0.087, 0.1313, 0.8546], ["O", 0.0379, 0.6375, 0.1028], ["O", 0.573, 0.9069, 0.618], ["O", 0.0996, 0.1865, 0.2925], ["O", 0.3662, 0.3693, 0.3978], ["O", 0.2616, 0.6249, 0.9047], ["O", 0.2294, 0.4156, 0.0965]]}, "run_times": ["r²SCAN and HSE06 on the channel's crystal in our DFT code (8 atoms): 8 s on 16 vCPUs (Intel Xeon).", "melt, quench and vibrations of the glass with PET-MAD, 6 runs (87 atoms): 1,401 to 1,498 s each on 4 vCPUs (AMD EPYC).", "r²SCAN relaxation of the glass in our DFT code, 6 runs (87 atoms): 111 to 267 s each on 16 vCPUs (AMD EPYC, Intel Xeon).", "levels of the glass in our DFT code, once with HSE06 and twice with dielectric-dependent PBE0, 6 runs (87 atoms): 180 to 390 s each on 16 vCPUs (AMD EPYC, Intel Xeon).", "melt and quench of the insulator on the channel with PET-MAD, 10 runs (267 atoms): 757 to 2,320 s each on 16 vCPUs (AMD EPYC, Intel Xeon).", "r²SCAN relaxation of the stack in our DFT code, 10 runs (363 atoms): 226 to 630 s each on 16 vCPUs (AMD EPYC, Intel Xeon)."]}